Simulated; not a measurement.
{"formula": "HfNb2C2", "space_group": "Immm", "property": "relaxed structure and formation energy", "method": {"name": "r²SCAN", "program": "dft", "known_error": "On alloys and other crystals with few anions or none in our tests, it missed measured formation enthalpies by 0.05 eV per atom and volumes by 1.5% on average. Its competing phases and elements may have used any of our builds. Put on one zero, their energies agreed within 0.13 meV per atom in nine of ten, but about one magnetic run in fifty ended in another state."}, "notes": ["A learned potential took the relaxation's first steps, and DFT finished it. No distortion of lower symmetry was looked for, except any that an order of spins or orbitals brings, so the crystal may be unstable against one.", "The values with spin–orbit coupling rest on a further run, with no atom moved. All the others leave it out.", "The hull is built from a list of measured and predicted phases of these elements, in the same method. Most of those were relaxed by a learned potential and then loosely by DFT, which in a few left the potential's cell as it was.", "In our tests the cohesive energies of 22 transition metals missed by 0.4 eV per atom on average, and a compound carries its elements' errors in proportion.", "The states at the Fermi level are averaged over about 0.1 eV.", "The formation energy is relative to hcp Hf, bcc Nb and graphite.", "Our list of phases has no other structure of this formula, so none was compared."], "structure": {"cell": {"a": 3.224, "b": 4.368, "c": 9.864}, "sites": [["Hf", "2a", 0, 0, 0], ["Nb", "4i", 0, 0, 0.3148], ["C", "4j", 0.5, 0, 0.1655]], "relaxed_in": "r²SCAN", "before_relaxation": {"source": "a calculated one from the Alexandria database", "space_group": "Immm", "cell": {"a": 3.233, "b": 4.392, "c": 9.899}, "sites": [["Hf", "2a", 0, 0, 0], ["Nb", "4i", 0, 0, 0.3153], ["C", "4j", 0.5, 0, 0.1647]]}}, "values": {"formation_energy_eV_per_atom": -0.744, "energy_above_hull_meV_per_atom": 45, "cohesive_energy_eV_per_atom": 7.63, "band_gap_eV": 0.0, "states_at_fermi_level_per_eV_per_atom": 0.27, "unenhanced_sommerfeld_coefficient_mJ_per_K2_per_mol_of_atoms": 0.64, "density_g_per_cm3": 9.28, "volume_Å3_per_atom": 13.89, "magnetic_order": "none", "formation_energy_with_spin_orbit_eV_per_atom": -0.745, "band_gap_with_spin_orbit_eV": 0.0, "states_at_fermi_level_with_spin_orbit_per_eV_per_atom": 0.27, "dimensions_of_bonding": 3, "is_polar": false, "nearest_neighbours_Å": {"Nb–C": 2.18, "Hf–C": 2.29}, "neighbours": {"Hf": "4 C at 2.29 Å, 10 Nb (2 at 3.11 and 8 at 3.27 Å) and 2 Hf at 3.22 Å", "Nb": "4 C (2 at 2.18 and 2 at 2.19 Å), 6 Nb (4 at 3.00 and 2 at 3.22 Å) and 5 Hf (1 at 3.11 and 4 at 3.27 Å)", "C": "4 Nb (2 at 2.18 and 2 at 2.19 Å) and 2 Hf at 2.29 Å"}, "lowest_mixture_of_other_formulas": [{"formula": "Nb2C", "space_group": "Pnma", "share_of_atoms": 0.6, "formation_energy_eV_per_atom": -0.591, "structure_is_from": "the Materials Project"}, {"formula": "HfC", "space_group": "Fm-3m", "share_of_atoms": 0.4, "formation_energy_eV_per_atom": -1.086, "structure_is_from": "the Materials Project"}], "energy_above_that_mixture_meV_per_atom": 45}, "notes_on_the_results": {"notes": ["Through its 4 C, Hf shares edges with 2 Hf and 2 Nb, and corners with 12 Nb. Through its 4 C, Nb shares edges with 1 Hf and 4 Nb, and corners with 6 Hf and 4 Nb (Nb–C–Nb 95 to 170°).", "No lower state came from starting with parallel spins.", "Its electrons could fill whole bands, but these overlap the next by at least 1.94 eV."]}, "run_times": {"relaxation_and_ground_state": ["The learned potential PET-MAD, first guess at the structure, which DFT may not use (5 atoms): 9 s on 4 vCPUs (AMD EPYC).", "r²SCAN single point, 5 runs (5 atoms): from 6 s (480 k-points, light settings) to 8 s (480 k-points, spin-polarised, light settings) on 4 vCPUs (AMD EPYC), summing to 34 s.", "r²SCAN relaxation (5 atoms, 540 k-points, 7 steps): 16 s on 4 vCPUs (AMD EPYC).", "r²SCAN relaxation (5 atoms, 1,296 k-points, 5 steps): 8 s on 16 vCPUs (AMD EPYC).", "r²SCAN single point with band energies (5 atoms, 576 k-points, bands at 478 k-points): 12 s on 4 vCPUs (AMD EPYC).", "r²SCAN single point with density of states (5 atoms, 243 k-points, 1,944-point k-mesh for the density of states): 11 s on 4 vCPUs (AMD EPYC).", "r²SCAN+SOC single point with density of states (5 atoms, 243 k-points, 1,944-point k-mesh for the density of states): 14 s on 16 vCPUs (AMD EPYC).", "Together these used 11 vCPU-minutes."]}}